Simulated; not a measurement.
{"formula": "YNiGe3", "space_group": "Cmmm", "property": "relaxed structure and ground state", "method": {"name": "HSEsol", "program": "dft", "in_general": "The crystal is relaxed with density functional theory in a plane-wave PAW code, using HSEsol, a hybrid of PBEsol with a quarter of exact exchange at short range, with spin. DFT starts from a learned potential's guess (PET-MAD or PET-OMat) where that lies near the starting structure, and from the starting structure too where the guess goes far. A few collinear magnetic orders are tried wherever a moment survives, and the relaxation keeps the starting symmetry unless such an order lowers it. All this is at 0 K, for perfectly ordered crystals, without zero-point energy, spin–orbit coupling, a Hubbard U or long-range dispersion forces. Here r²SCAN relaxes each crystal first and searches its magnetic orders. HSEsol then relaxes it again on a coarser k-mesh, and its energy is corrected to the usual mesh by the change that r²SCAN shows between the two. In HSE06, where we tested it, that leaves an error of about 2 meV per atom in an insulator, and up to 20 in a metal. Where both functionals give a crystal no moments and a gap of over 0.15 eV, and r²SCAN shows that the coarser mesh displaces its structure, that is corrected in the same way.", "caveats": ["Elemental Ni's magnetic order and energy are in doubt, since its d orbitals have several states. In our tests in HSE06, a ferromagnet of lower symmetry lay 0.05 eV per atom below the cubic one that was compared.", "HSEsol keeps HSE06's screening length, which HSE06's authors chose partly by its agreement with 13 solids' measured band gaps."]}, "notes": ["HSEsol began from r²SCAN's result, and ran on a coarser k-mesh. Its energy is corrected to the usual mesh by the change that r²SCAN shows between the two, which in a metal leaves it uncertain by 5 to 20 meV per atom.", "Elemental Ni's magnetic order and energy are in doubt, since its d orbitals have several states. In our tests in HSE06, a ferromagnet of lower symmetry lay 0.05 eV per atom below the cubic one that was compared."], "values": {"volume_Å3_per_atom": 17.27, "density_g_per_cm3": 7.03, "formation_energy_eV_per_atom": -0.696, "band_gap_eV": 0.0, "magnetic_order": "none"}, "structure": {"cell": {"a": 4.015, "b": 21.335, "c": 4.032}, "sites": [["Y", "4i", 0, 0.1683, 0], ["Ni", "4j", 0, 0.3899, 0.5], ["Ge", "4i", 0, 0.4428, 0], ["Ge", "4j", 0, 0.0571, 0.5], ["Ge", "4j", 0, 0.2838, 0.5]], "relaxed_in": "HSEsol", "starting_structure": "a calculated one from the Materials Project", "before_relaxation": {"space_group": "Cmmm", "cell": {"a": 4.066, "b": 21.508, "c": 4.088}, "sites": [["Y", "4i", 0, 0.1687, 0], ["Ni", "4j", 0, 0.39, 0.5], ["Ge", "4i", 0, 0.4427, 0], ["Ge", "4j", 0, 0.0573, 0.5], ["Ge", "4j", 0, 0.2839, 0.5]]}}, "notes_on_the_results": {"notes": ["Relaxed YNiGe₃: space group Cmmm, 10 atoms in the primitive cell, 17.27 Å³ per atom, 7.03 g/cm³", "Neighbours: Y has 10 Ge (4 at 3.02, 4 at 3.11 and 2 at 3.18 Å) and 4 Ni at 3.10 Å. Ni has 5 Ge (1 at 2.26, 2 at 2.30 and 2 at 2.31 Å) and 4 Y at 3.10 Å. Ge1 has 2 Ni at 2.31 Å, 5 Ge (1 at 2.44 and 4 at 2.85 Å) and 2 Y at 3.11 Å. Ge2 has 2 Ni at 2.30 Å, 5 Ge (1 at 2.44 and 4 at 2.85 Å) and 2 Y at 3.11 Å. Ge3 has 1 Ni at 2.26 Å, 2 Ge at 2.47 Å and 6 Y (4 at 3.02 and 2 at 3.18 Å).", "Formation energy: −0.696 eV per atom, from hcp Y (space group P6_3/mmc, ferromagnetic in the lowest state that our search found in HSEsol, unlike the real metal), ferromagnetic fcc Ni (space group Fm-3m) and Ge (space group Fd-3m).", "Magnetism: no moments. No lower state with moments came from a search in r²SCAN, or from a start with high spins in HSEsol.", "r²SCAN had relaxed the crystal to 17.86 Å³ per atom.", "Band gap (HSEsol): none, so it is a metal."]}, "run_times": {"this_calculation": ["r²SCAN single point, 12 runs (10 atoms): from 7 s (72 k-points) to 27 s (243 k-points, spin-polarised, light settings) on 4 vCPUs (AMD EPYC), summing to 3.1 min.", "r²SCAN single point, 4 runs (20 atoms, spin-polarised, light settings): from 14 s (135 k-points) to 20 s (144 k-points) on 16 vCPUs (AMD EPYC), summing to 66 s.", "r²SCAN relaxation (10 atoms, 243 k-points, 5 steps): 10 s on 16 vCPUs (AMD EPYC).", "HSEsol single point, 3 runs (10 atoms, 72 k-points): from 2.1 min to 4.0 min (spin-polarised) on 16 vCPUs (Intel Xeon), summing to 9.6 min.", "HSEsol relaxation (10 atoms, 72 k-points, 6 steps): 8.7 min on 16 vCPUs (Intel Xeon).", "Together these used 5.4 vCPU-hours."]}}